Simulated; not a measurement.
{"formula": "SrSe", "space_group": "Fm-3m", "property": "the optical frequencies, with the atoms that move in each", "method": {"name": "lattice dynamics at Γ, starting from the crystal as relaxed in LAK", "program": "VASP 6.6.1", "run_in": "LAK", "as_run": ["VASP calculated the vibrations at Γ from displacements in LAK, for the relaxed crystal."], "in_general": "The harmonic frequencies at the zone centre of the primitive cell are calculated in the ground state's own method and magnetic order, for a metal or an insulator. They leave out the longitudinal shift, anharmonicity and the rest of the zone, so they can't show that a crystal is stable. Against 15 or more crystals' measurements, r²SCAN's and HSE06's highest frequency was typically 2 or 3% off, more if soft. Our DFT code gives the force constants, or VASP the forces on displaced atoms, from which our own scripts take them. The scripts impose the crystal's symmetry and the acoustic sum rule, and find the modes."}, "notes": ["VASP calculated the vibrations at Γ from displacements in LAK, for the relaxed crystal."], "values": {"lowest_optical_vibration_at_Γ_in_cm⁻¹": 138, "highest_vibration_at_Γ_without_the_longitudinal_shift_in_cm⁻¹": 138}, "structure": {"cell": {"a": 6.326}, "sites": [["Sr", "4a", 0, 0, 0], ["Se", "4b", 0.5, 0.5, 0.5]], "relaxed_in": "LAK", "starting_structure": "a measured one from the Crystallography Open Database"}, "notes_on_the_results": {"notes": ["Optical vibrations at Γ in cm⁻¹: 138 (×3). Its kinetic energy is 53% Se and 47% Sr. In a polar crystal these are the transverse frequencies.", "Each element's frequency in cm⁻¹, if one of its atoms moved in every primitive cell, all in step, with the other atoms held, as a root mean square over sites and directions: Sr 95 and Se 100. The root mean square of all the frequencies at Γ, with the three acoustic ones as zero, is 98 cm⁻¹."]}, "run_times": {"this_calculation": ["VASP, LAK forces in one displaced cell for Γ phonons, 2 runs (2 atoms, 5×5×5 k-mesh): 25 to 26 s each on 16 vCPUs (AMD EPYC)."]}}